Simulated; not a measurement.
{"formula": "FePt2Zn", "space_group": "I4/mmm", "property": "magnetocrystalline anisotropy and orbital moments", "method": {"name": "r²SCAN with spin–orbit coupling, in the projected form, by second variation, summed by tetrahedra", "program": "dft", "known_error": "On 20 ferromagnetic metals in our tests, given their measured structures and orders, it had the measured easy direction for 16 and the anisotropy constant within a factor of two for 10, but another order can reverse its sign. r²SCAN has no unique form for spins that can tilt. On 60 random magnets with small cells, in the DFT code but with smearing, older PAW data and coarser k-meshes, the spin–orbit part in its multicollinear form, which we trust less, differed from the projected form's by a median of 21%, and had the other sign for 6. In the projected form, second variation came within 10% of self-consistent runs for 56 of the 58 of those that had both."}, "notes": ["With so heavy an element, second variation can be a third off a self-consistent result.", "The anisotropy is for 0 K, and includes the dipolar energy. We haven't tested the orbital moments against measurements.", "The remaining notes are on the crystal's structure and ground state.", "r²SCAN can give a metal moments that are too large, or that the real one lacks, and can choose the wrong order."], "values": {"anisotropy_constant_MJ_per_m3": -13.1, "anisotropy_energy_meV_per_magnetic_atom": -4.6, "easy_plane_at_right_angles_to": "c", "direction_is_clear_of_the_k_point_error": true, "field_that_turns_it_out_of_the_plane_T": 40, "spin_magnetisation_T": 0.82, "orbital_moments_μB": {"spins along c": {"Fe": 0.066, "Pt": 0.073, "Zn": -0.003}, "spins along a": {"Fe": 0.064, "Pt": 0.068, "Zn": -0.001}}}, "structure": {"cell": {"a": 3.971, "c": 7.155}, "sites": [["Fe", "2a", 0, 0, 0], ["Pt", "4d", 0, 0.5, 0.25], ["Zn", "2b", 0, 0, 0.5]], "relaxed_in": "r²SCAN", "starting_structure": "a calculated one from the Alexandria database"}, "ground_state": {"method": "r²SCAN", "program": "dft", "energy_above_hull_meV_per_atom": 0, "magnetic_order": "ferromagnetic"}, "notes_on_the_results": {"notes": ["Spin–orbit coupling is added to the collinear state by second variation. In r²SCAN the spin moments within atomic spheres are Fe 3.44, Pt 0.31 μB. The magnetic atoms are taken to be those of Fe.", "The spins lie in the plane at right angles to c. Along c they cost 4.63 meV per magnetic atom more, so K = −13.15 MJ/m³, to within about 0.32 from the k-points and how they are summed.", "In meV per magnetic atom, the energy along a less that along c is made of −4.50 from spin–orbit coupling in second variation with smearing, −0.14 from removing the smearing and +0.00 from the dipolar fields between the atoms (without a sample's shape). Half the change in each element's spin–orbit energy is Fe −0.12, Pt −4.09, Zn +0.00. That splits what two elements cause together equally between them, and would add up to the first part if second order were exact.", "Orbital moments are means over a site's atoms, projected on orthogonalised (Löwdin) atomic orbitals, in second variation, and positive where parallel to the atom's spin.", "As a magnet it has no easy axis, and so no magnetic hardness.", "The dipolar part is summed over the spin density of the run without spin–orbit coupling. It leaves out each atom's field on itself, taking an atom to be all the points that lie nearest to it.", "In its projected form, r²SCAN sees the spin density only along the direction that is being tested, so a tilt of the spins away from that direction has no exchange field.", "The finest k-mesh has 6,912 points. The directions' energies are summed on it by tetrahedra, which have no smearing but converge more slowly with the k-mesh. The density, the spin and orbital moments and the elements' shares have a Gaussian smearing of 0.1 eV. The PAW data and the cutoff, of 627 eV, are the defaults of the DFT code.", "The remaining notes are on the crystal's structure and ground state.", "Spin–orbit coupling takes the ground state's density of states at the Fermi level from 0.21 to 0.25 per eV per atom."]}, "run_times": {"this_property": ["r²SCAN single point (4 atoms, 864 k-points, spin-polarised): 15 s on 4 vCPUs (Intel Xeon).", "NumPy and SciPy, dipolar sum over the spin density: 1 s on 4 vCPUs (Intel Xeon).", "r²SCAN single point with force-theorem magnetic anisotropy, continued from the converged state (4 atoms, 864 k-points, 6,912-point k-mesh for the non-self-consistent bands, spin-polarised): 2.1 min on 4 vCPUs (Intel Xeon).", "Together these used 9.3 vCPU-minutes."]}}